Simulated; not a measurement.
{"formula": "CuAu2F8", "space_group": "P-1", "property": "electric field gradients and quadrupole couplings", "method": {"name": "r²SCAN+U+rVV10 (U = 3 eV on Cu)", "program": "dft", "known_error": "These runs use the DFT code's usual PAW data, as the ground state did."}, "notes": ["The gradients are for atoms at rest. Vzz is the tensor's principal value of largest size. A coupling is the size of eQVzz/h, for the isotope's tabulated quadrupole moment Q (Stone, IAEA, INDC(NDS)-0833, 2021). A site's number counts its element's sites in the structure's order.", "Spin–orbit coupling is left out, which can move the gradients at and beside Au. In our tests it moved some heavy elements' by next to nothing, and Bi's in Bi₂Se₃ by over half.", "The gradients are those of the magnetic state, whose order, uneven filling of the orbitals or slight distortion can give a site a gradient or an asymmetry that the structure's symmetry forbids. Where it makes a site's atoms differ, the largest is given. An NQR line leaves out the hyperfine field of that order, which would split it.", "The remaining notes are on the crystal's structure and ground state.", "In our tests on five chlorides and bromides, the gap in r²SCAN with a U was up to 1.5 eV too narrow. We have tested no fluoride, whose gap may be several eV too narrow.", "With spin–orbit coupling a gap in r²SCAN+U+rVV10 is usually too narrow, so it needn't be nearer the real one than the gap without.", "r²SCAN+U+rVV10 can choose the wrong magnetic order, or give one to a crystal that really has none.", "Where Cu is beyond divalent, the gap and the moments can be false: r²SCAN with a U gave both to LaCuO₃, whose films are paramagnetic metals (Wang et al., arXiv:2504.07369, 2025)."], "caution": "The crystal's structure or ground state is in some doubt; see the notes after the results.", "values": {"sites": {"Cu": {"Vzz_1e21_V_per_m2": 23.4, "asymmetry": 0.66, "isotope": "63Cu", "quadrupole_coupling_size_MHz": 124, "highest_NQR_line_MHz": 66.6}, "Au": {"Vzz_1e21_V_per_m2": -30.3, "asymmetry": 0.09, "Vzz_axis": "at 89° to its shortest bond (to F)", "isotope": "197Au", "quadrupole_coupling_size_MHz": 401, "highest_NQR_line_MHz": 201}, "F1": {"Vzz_1e21_V_per_m2": 23.2, "asymmetry": 0.2}, "F2": {"Vzz_1e21_V_per_m2": 18.9, "asymmetry": 0.48}, "F3": {"Vzz_1e21_V_per_m2": 19.9, "asymmetry": 0.37}, "F4": {"Vzz_1e21_V_per_m2": 25.6, "asymmetry": 0.06}}}, "structure": {"cell": {"a": 5.398, "b": 5.151, "c": 5.576, "alpha": 83.22, "beta": 71.2, "gamma": 82.31}, "sites": [["Cu", "1a", 0, 0, 0], ["Au", "2i", 0.3496, 0.2543, 0.3263], ["F", "2i", 0.0589, 0.247, 0.6382], ["F", "2i", 0.11, 0.2736, 0.1213], ["F", "2i", 0.3473, 0.7729, 0.9804], ["F", "2i", 0.4138, 0.7527, 0.4817]], "relaxed_in": "r²SCAN+U+rVV10 (U = 3 eV on Cu)", "starting_structure": "a calculated one from the Alexandria database"}, "ground_state": {"method": "r²SCAN+U+rVV10", "program": "dft", "energy_above_hull_meV_per_atom": 15, "magnetic_order": "antiferromagnetic"}, "notes_on_the_results": {"notes": ["By Löwdin's projections in the DFT code, Au's d orbitals hold 8.82 electrons, and dxy + dx²−y² − (dxz + dyz)/2 − dz² is −0.92, with z along the axis of Vzz. These counts move charge from anions to cations, so they compare only between sites with like neighbours, and to about 0.03 electron. A positive imbalance makes Vzz more positive, but uneven p orbitals, which aren't counted, often outweigh it.", "The gradient at Au is less sure than the known error says. Those of linear gold(I) were 11 to 38% too small, and those of square-planar gold(III) up to 1.9 mm/s off, most of all where the measured one is near zero.", "The remaining notes are on the crystal's structure and ground state.", "The crystal lies 15 meV per atom above another structure of this formula, one built by analogy with a form of AgAu₂F₈, in space group P2_1/c.", "The electrons with a U may settle in several states, and this is the lowest that a search found in this cell."]}, "run_times": {"this_property": ["r²SCAN+U+rVV10 single point with electric field gradients (22 atoms, 168 k-points, spin-polarised): 60 s on 16 vCPUs (Intel Xeon).", "r²SCAN+U+rVV10 single point (22 atoms, 168 k-points, spin-polarised): 58 s on 16 vCPUs (AMD EPYC).", "Together these used 31 vCPU-minutes."]}}